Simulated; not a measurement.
{"formula": "InAlP2", "space_group": "I-42d", "property": "piezoelectric response", "method": {"name": "r²SCAN, from the Berry phases and stresses of strained cells, the Born charges and the vibrations at Γ, at 0 K", "program": "dft", "known_error": "In our tests of r²SCAN on three crystals like wurtzite, d₃₃ was 2 to 20% from the measured one, and a soft crystal's coefficients, or those whose electrons' and atoms' parts largely cancel, can be much further off."}, "notes": ["The coefficients are the independent ones of one domain, in Voigt's notation, with x along a and y in the plane of a and b. e is for a held strain, and d for a free crystal.", "The remaining notes are on the crystal's structure and ground state.", "The gap in r²SCAN is typically 20 to 30% too narrow, by our tests."], "caution": "Some of these results are doubtful; see the notes after them.", "structure": {"cell": {"a": 5.691, "c": 11.327}, "sites": [["In", "4a", 0, 0, 0], ["Al", "4b", 0, 0, 0.5], ["P", "8d", 0.2773, 0.25, 0.125]], "relaxed_in": "r²SCAN", "starting_structure": "a calculated one from the Alexandria database"}, "values": {"largest_longitudinal_e_C_per_m2": 0.03, "largest_longitudinal_d_pC_per_N": 0.3, "largest_shear_d_pC_per_N": 0.7, "size_of_hydrostatic_d_pC_per_N": 0.0, "largest_longitudinal_g_mV_m_per_N": 3.2, "largest_thickness_coupling_k2_percent": 0.0, "largest_shear_thickness_coupling_k2_percent": 0.0, "largest_clamped_film_e31f_C_per_m2": 0.04, "largest_harvesting_figure_GPa": 0.0, "e_C_per_m2": {"e14": 0.04, "e36": 0.01}, "d_pC_per_N": {"d14": 0.7, "d36": 0.2}, "elastic_constants_GPa": {"C11": 117, "C12": 60.3, "C13": 60.8, "C33": 117, "C44": 55.8, "C66": 55.6}}, "ground_state": {"method": "r²SCAN", "program": "dft", "energy_above_hull_meV_per_atom": 0, "magnetic_order": "none"}, "notes_on_the_results": {"notes": ["The longitudinal e is largest in size along (x, y, z) = (0.58, 0.58, 0.58), at +0.03 C/m². Of that, −0.84 comes from the electrons with the atoms held, and +0.87 from the atoms' shifts.", "A plate's most nearly longitudinal thickness vibration has a coupling k² of under 0.1%, however the plate is cut. A shear thickness vibration's k² is under 0.1% in any cut.", "In a film that its substrate holds in the plane, the transverse coefficient e₃₁,f, which is the charge on its faces for a stretch in the plane, is up to 0.04 C/m² in size, with the film's normal along a. The harvesting figure e₃₁,f²/ε is under 0.1 GPa.", "In size, the largest longitudinal d is 0.3 pC/N, along (x, y, z) = (0.58, 0.58, 0.58). The largest voltage coefficient g of a plate with electrodes on its faces, which is d over the free crystal's permittivity, both along its normal, is 3.2 mV m/N, along (x, y, z) = (0.58, 0.58, 0.58). The largest shear coefficient of any cut is 0.7 pC/N in size, with the field along a, and the shear in the plane normal to the field. The crystal isn't polar, so an equal pressure on all sides gives no polarisation.", "No total e here reaches 0.1 C/m², and two programs' values can differ by 0.02 C/m², so e and the figures that follow from it are rough."]}, "run_times": {"this_property": ["r²SCAN DFPT Γ-point phonons, permittivity and Born charges with their ground state (8 atoms, 75 k-points, 144-point k-mesh for the field's response in a reduced basis): 65 s on 16 vCPUs (AMD EPYC).", "r²SCAN single point with Berry-phase polarisation, 5 runs (8 atoms, 6×6×6 k-mesh): 31 to 50 s each on 4 vCPUs (AMD EPYC), summing to 3.4 min.", "Together these used 31 vCPU-minutes."]}}